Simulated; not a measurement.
{"formula": "EuB6", "space_group": "Pm-3m", "property": "the elastic constants, and the bulk, shear and Young's moduli", "method": {"name": "small strains, starting from the crystal as relaxed in r²SCAN", "program": "VASP 6.6.1", "run_in": "r²SCAN", "as_run": ["VASP strained the relaxed crystal, in r²SCAN."], "in_general": "The cell is strained slightly along each independent direction, its atoms are relaxed, and the elastic constants are read from the stresses, in the ground state's own method and magnetic order. The moduli are Hill's means for a dense polycrystal at 0 K. They say how a perfect crystal gives at first, and nothing of when it yields or breaks. Our DFT code, VASP or ABINIT gives the forces and stresses, and our own scripts fit the constants to them. Outside our DFT code they also relax the atoms, and they correct VASP's stress for its cutoff."}, "notes": ["VASP strained the relaxed crystal, in r²SCAN."], "structure": {"cell": {"a": 4.149}, "sites": [["Eu", "1a", 0, 0, 0], ["B", "6f", 0.2012, 0.5, 0.5]], "relaxed_in": "r²SCAN", "starting_structure": "a measured one from the Crystallography Open Database"}, "values": {"bulk_modulus_in_GPa": 159, "shear_modulus_in_GPa": 116, "Young's_modulus_in_GPa": 280}, "notes_on_the_results": {"notes": ["Elastic constants in GPa (atoms relaxed under strains of about 2%): C₁₁ = 455, C₁₂ = 10.2, C₄₄ = 72.8.", "A polycrystal, by Hill's mean: bulk modulus 159 GPa, shear modulus 116 GPa, Young's modulus 280 GPa, Poisson's ratio 0.21."]}, "run_times": {"this_calculation": ["The learned potential PET-OMat, finite-difference Hessian to precondition DFT's relaxation, 3 runs (7 atoms): 9 to 12 s each on 4 vCPUs (AMD EPYC), summing to 33 s.", "VASP, r²SCAN relaxation in a fixed cell for the elastic constants, 2 runs (7 atoms, 16×16×16 k-mesh, spin-polarised, 3 steps): 13 to 19 min each on 32 vCPUs (AMD EPYC).", "VASP, r²SCAN relaxation in a fixed cell for the elastic constants (7 atoms, 16×16×16 k-mesh, spin-polarised, 2 steps): 4.1 min on 16 vCPUs (Intel Xeon).", "Together these used 18 vCPU-hours."]}}